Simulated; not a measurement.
{"formula": "PuBi2", "space_group": "Cmcm", "property": "orbital make-up of the electronic states", "method": {"name": "r²SCAN+rVV10, with Löwdin's projections of the states", "program": "our DFT code", "known_error": "In our tests on 61 crystals, our DFT code and VASP agreed within 0.05 eV on a centre and 1 point on a share nine times in ten, but another choice of orbitals often changes a share by 10 to 60% of itself, and typically moves a centre by 0.1 eV, or by 0.3 for an early metal's d and 0.7 for a metal's p."}, "notes": ["Our DFT code projects the states on free atoms' orbitals, made orthogonal by Löwdin's method, and our own script averages over energy, so counts and shares are approximate.", "A shell's centre is the mean energy of the middle 80% of its filled states, over all its element's atoms, and its marks are the means around their 10% and 90% points. Its count includes its share of the bonds, so a formally empty shell has one too.", "Energies are from the Fermi level, and states are counted down to −12 eV, or −17 for Pu 6d, Bi 6s and Bi 6p. A shell may have gaps between its marks, so its centre is a mean and needn't be a level. Weight in a distant band can pull a mark far out, and the centre too.", "In reality the 5f states of Pu are much changed by spin–orbit coupling and by correlation, which are left out, so their figures are only a rough guide.", "Densities of states are of both spins, and are converged to about 5%, except beside narrow peaks and in dips. Those at the Fermi level are averaged over about 0.1 eV, so beside a steep edge they take in its tail.", "The rest of the states lies in shells that aren't named, such as most elements' outer s, or in no orbital, as between the atoms. Most metals' empty p shells aren't projected on, so their neighbours' counts and shares take in part of that weight.", "The d shell of Pu is wide enough to take in part of the neighbours' states, so its weight in the filled states and at the Fermi level can be too high.", "These states are calculated without spin–orbit coupling, which would split Bi 6p.", "The remaining notes are on the crystal's structure and ground state.", "A partly filled 5f shell has several states in r²SCAN, and a calculation can end in one that is up to 0.1 eV per atom above the lowest, with another gap and another ranking of the magnetic orders. In our tests, r²SCAN's volumes for metals with moments on plutonium ran from 6% too small to 10% too large.", "The ground state's moments on plutonium are the spins alone, without the orbital moments that spin–orbit coupling brings. The real moments on plutonium, and their order, may be quite different, and in many such metals they vanish.", "DFT can miss strong correlation in the 5f bands of plutonium, so the real states at the Fermi level may be quite different.", "r²SCAN+rVV10 can give a metal moments that are too large, or that the real one lacks, and can choose the wrong order."], "caution": "The crystal's structure or ground state is in some doubt; see the notes after the results.", "structure": {"cell": {"a": 4.534, "b": 17.06, "c": 4.585}, "sites": [["Pu", "4c", 0, 0.099, 0.25], ["Bi", "4c", 0, 0.4305, 0.25], ["Bi", "4c", 0, 0.7495, 0.25]], "relaxed_in": "r²SCAN+rVV10", "starting_structure": "a calculated one, made by putting other elements into a structure from the Materials Project or the Crystallography Open Database and relaxing it with the learned potential PET-OMat"}, "values": {"filled_shells": {"Pu 6d": {"electrons_per_atom": 2.3, "centre_eV": null, "lower_mark_eV": null, "upper_mark_eV": -0.7}, "Pu 5f": {"electrons_per_atom": 5.5, "centre_eV": -0.95, "lower_mark_eV": -1.6, "upper_mark_eV": -0.2}, "Bi 6s": {"electrons_per_atom": 1.6, "centre_eV": -10.92, "lower_mark_eV": -12.3, "upper_mark_eV": -7.0}, "Bi 6p": {"electrons_per_atom": 3.1, "centre_eV": -2.69, "lower_mark_eV": -5.3, "upper_mark_eV": -0.8}}, "states_at_the_fermi_level_per_eV_per_atom": 0.88, "mean_states_per_eV_per_atom_in_ranges_from_the_fermi_level": {"−1.5 to 0 eV": 1.54, "−0.3 to 0 eV": 1.1, "0 to 0.3 eV": 0.92, "0 to 1.5 eV": 0.79}, "shares_at_the_fermi_level_percent": {"Pu 5f": 66, "Bi 6p": 20, "Pu 6d": 11, "Bi 6s": 2, "the rest": 2}, "states_at_the_fermi_level_per_eV_per_atom_of_its_element": {"Pu 6d": 0.28, "Pu 5f": 1.74, "Bi 6s": 0.027, "Bi 6p": 0.26}}, "ground_state": {"method": "r²SCAN+rVV10", "program": "our DFT code", "energy_above_hull_meV_per_atom": 0, "magnetic_order": "antiferromagnetic"}, "notes_on_the_results": {"notes": ["Part of Pu 6d lies far down, among the s bands, which pull its lower mark down to −11.1 eV, and can pull its centre too, which comes out at −3.41 eV, so neither is given as a value.", "Within 1.5 eV of the Fermi level the density of states, per eV and atom and averaged over about 0.1 eV, is highest (2.66) at −0.80 eV. It stays above half of that from −0.93 to −0.68 eV. Within 1.5 eV of the Fermi level it is lowest (0.55) at the upper end of that range.", "The remaining notes are on the crystal's structure and ground state.", "In its magnetic order, a distortion shifts atoms by up to 0.01 Å, which is averaged out in the structure that is given.", "Spin–orbit coupling takes the ground state's density of states at the Fermi level from 0.88 to 1.13 per eV per atom. So large a change may come from a sharp peak, and is then unreliable."]}, "run_times": {"this_property": ["Our DFT code, r²SCAN+rVV10 single point with density of states (12 atoms, 128 k-points, 896-point k-mesh for the density of states, spin-polarised): 3.6 min on 16 vCPUs (Intel Xeon)."]}}